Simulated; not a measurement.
{"material": "amorphous SiO₂/largely crystalline HfO₂ with an oxide layer of 50% Sc and 50% Tc", "family": "dipole layers between amorphous silica and largely crystalline hafnia", "design": {"dopant": "Sc", "codopant": "Tc", "share": 50}, "added_cations_1e14_per_cm2": {"Sc": 3.63, "Tc": 3.63}, "method": "Learned potentials made this structure. NEP89 quenched the two films, and PET-MAD relaxed them, and then, with every mass set to 25 u, melted the middle of the stack at 5000 K, held it at 3200 K for 4.5 ps, cooled it to 1400 K in 9 ps and then to 100 K, and relaxed it. r²SCAN at 500 eV (PAW, Γ point, dipole correction) then relaxed it for up to 12 steps, towards 0.12 eV/Å. Atoms tagged 0 stayed where the potentials put them, and those tagged 2 moved as one body. The undoped stacks' and crystalline oxides' values were calculated beforehand in the DFT code, with the same PAW files. A threshold shift is the vacuum step of a blank, which is the same stack with a layer of HfO₂, less this stack's. In trials with Tc alone, no chain of bonds joined the silica to the hafnia in 8 of 11 cells. The shift of such a cell is that of two separate faces with the oxide between them, and not of a bonded gate stack.", "check_against_measurements": "This method missed its check: for six elements, differences between mean shifts were 0.32 V off, where 0.25 was allowed and predicting no change gives 0.44. That supports a large change's direction, and not its size. The other quantities are unchecked. Measured with Sc alone, in other stacks: −0.05 V for a whole film of its oxide, with fixed charge taken out (Adachi et al., ECS Transactions 11(4), 157, 2007). No measured shift was compared for Tc.", "limits": "There is no silicon channel, gate metal or fixed charge, and the layer was put at the interface by hand. The potentials have no explicit long-range electrostatics. PET-MAD's energies favour large dipoles more than r²SCAN's do, so it probably exaggerates differences between layers. The slab's free faces can set its gap. The melt's height is fixed by an assumed volume for each oxide, which the added thickness mostly repeats.", "note": "This is one small glass. Its step scatters from glass to glass by 0.6 to 1.2 V, depending on the layer, so only the mean of many is a prediction. A state's shares are as the DFT code divides it among the atoms, and another division would give other shares.", "zero_of_the_shifts": "The blank only adds HfO₂ to HfO₂, which should shift nothing, yet its vacuum step lies 0.26 ± 0.05 V from that of the stack with no layer, for an unknown cause. So the zero of these shifts is unsure by about that much, and those from the blank were mostly more negative than the measured ones. This layer's mean shift is negative from the blank and positive from the stack with no layer, so the calculation doesn't show which way it moves a threshold.", "threshold_shift_of_all_cells_V": {"mean": -0.241, "standard_error": 0.084, "cells": 105, "mean_from_the_stack_with_no_layer": 0.039}, "r2SCAN": {"vacuum_step_hafnia_less_silica_eV": -0.864, "slab_gap_eV": 1.405, "highest_filled_state_shares": {"O": 0.94, "Si": 0.0, "Hf": 0.06, "Sc": 0.0, "Tc": 0.0}, "lowest_empty_state_shares": {"O": 0.48, "Si": 0.0, "Hf": 0.02, "Sc": 0.01, "Tc": 0.49}, "threshold_shift_V": -0.226, "largest_force_left_eV_per_angstrom": 0.112, "dopants": {"Sc": {"effective_coordination_number": 5.48, "oxygen_bond_angstrom": 2.107, "share_of_its_oxygens_on_Si": 0.13, "share_of_its_oxygens_on_Hf": 0.7}, "Tc": {"effective_coordination_number": 3.96, "oxygen_bond_angstrom": 1.714, "share_of_its_oxygens_on_Si": 0.0, "share_of_its_oxygens_on_Hf": 0.38}}, "Si_O_Si_bridges": 47, "oxygens_on_one_Si": 2, "O_O_bonds": 0}, "structure_from_the_learned_potentials": {"cell_angstrom": [10.5, 10.5, 31.0], "elements": "O O O Si O O Si Si O O O O O O Si O O Si Si O O O Si O O Si Si Si Si O O O Si Si O O O O O O O O O Si O Si O O O O O O Si Si Si O Si O Si O Si O O Si O Si Si O O O O O O O Hf Hf O O O Hf O O O Hf O Hf Hf O O O O Hf O Hf O O Hf O Hf O Hf O O Hf O Hf O O O O O O Hf O O O O Hf Hf Hf O O O O O Hf O Hf O O O Hf Hf Hf O O Hf O Hf O O O O O O O O Sc O O Sc O O O O O O O Tc O Tc O O O O Sc O Tc Tc Sc O O", "tags": "0101010001001100011110011111000000101000011100110011001110000000111100112121111221111222211111112111122221221222211122112221111212112112212211211111111111111111111111111111", "positions_angstrom": [[1.491, 1.993, 8.949], [2.298, 4.18, 10.302], [9.067, 2.102, 5.443], [4.648, 9.408, 11.843], [9.126, 8.83, 7.601], [2.522, 5.841, 12.369], [10.117, 4.784, 8.325], [3.852, 3.66, 6.612], [1.049, 8.034, 7.668], [4.708, 8.878, 10.305], [8.272, 7.332, 5.601], [5.706, 0.946, 8.17], [7.288, 2.176, 9.869], [0.358, 10.107, 9.193], [5.2, 6.271, 7.227], [8.322, 10.027, 5.406], [3.523, 3.583, 8.172], [0.737, 0.956, 9.995], [2.209, 4.323, 11.894], [0.562, 3.971, 12.198], [8.811, 8.844, 11.861], [2.605, 4.09, 5.7], [10.39, 8.672, 8.603], [1.671, 0.74, 11.339], [9.396, 6.14, 11.906], [7.364, 2.353, 11.479], [7.569, 9.876, 11.562], [9.646, 4.584, 11.469], [1.323, 4.971, 6.074], [8.034, 4.657, 5.797], [4.728, 7.453, 6.221], [4.507, 6.543, 8.674], [7.152, 0.854, 8.921], [3.943, 8.838, 6.517], [2.592, 7.42, 10.236], [4.949, 4.838, 6.522], [9.971, 4.642, 9.9], [9.481, 3.463, 7.621], [6.614, 1.457, 5.724], [8.233, 0.871, 7.702], [0.058, 4.29, 5.335], [7.366, 10.086, 9.94], [3.907, 2.101, 10.197], [3.853, 7.901, 9.328], [1.112, 4.947, 7.703], [1.286, 8.006, 6.055], [10.008, 1.666, 10.786], [5.824, 2.654, 11.998], [4.82, 10.1, 6.09], [6.773, 6.34, 7.488], [8.402, 3.591, 11.878], [10.037, 7.701, 9.852], [9.26, 3.594, 6.004], [5.319, 1.043, 6.58], [2.769, 2.92, 9.383], [3.503, 8.409, 12.513], [4.312, 2.061, 11.754], [9.29, 6.03, 7.686], [9.034, 8.709, 5.976], [0.013, 8.662, 5.327], [8.076, 6.075, 6.604], [2.578, 8.879, 5.666], [1.52, 6.485, 5.578], [8.101, 0.973, 6.079], [6.227, 9.256, 12.258], [2.373, 7.412, 11.85], [9.872, 7.658, 11.463], [0.843, 7.896, 12.151], [3.565, 8.89, 8.096], [4.25, 2.17, 6.184], [4.3, 0.478, 12.186], [7.799, 0.905, 12.162], [6.957, 5.411, 24.967], [5.569, 0.201, 15.973], [4.245, 5.648, 25.067], [1.384, 8.554, 21.006], [3.098, 4.353, 16.263], [5.267, 0.536, 19.295], [8.761, 2.849, 19.909], [4.361, 1.745, 25.106], [8.269, 0.296, 25.109], [0.919, 10.359, 21.679], [6.791, 3.533, 21.617], [9.057, 9.906, 18.81], [4.518, 6.538, 17.743], [7.026, 7.338, 24.28], [1.462, 3.604, 23.497], [5.323, 7.361, 25.499], [0.042, 3.528, 25.086], [8.506, 0.157, 20.56], [4.345, 4.736, 19.912], [4.15, 10.387, 20.883], [7.752, 8.382, 19.667], [6.991, 1.425, 20.304], [8.434, 1.417, 22.716], [8.271, 1.62, 15.505], [9.619, 9.118, 24.902], [2.529, 4.512, 21.77], [2.91, 3.239, 20.019], [6.878, 6.311, 20.875], [7.538, 4.503, 20.02], [8.085, 8.096, 25.673], [8.372, 6.221, 23.135], [9.235, 5.148, 24.66], [5.752, 1.994, 23.673], [6.231, 7.232, 19.082], [2.775, 2.154, 24.024], [4.955, 5.435, 23.252], [3.571, 8.993, 16.899], [2.39, 5.06, 24.503], [3.039, 0.037, 25.266], [8.544, 9.051, 23.191], [6.447, 3.916, 23.518], [6.311, 3.021, 19.068], [3.458, 9.832, 22.808], [2.773, 9.292, 19.725], [10.318, 6.808, 25.146], [4.234, 8.974, 24.736], [3.953, 6.11, 21.39], [10.481, 2.92, 18.751], [4.692, 3.695, 25.581], [5.553, 0.055, 25.226], [8.08, 3.335, 24.565], [7.529, 0.782, 18.232], [9.294, 5.624, 20.26], [8.751, 7.365, 21.247], [3.265, 1.587, 21.038], [9.446, 1.84, 24.443], [10.211, 6.126, 15.217], [0.267, 0.39, 25.054], [9.771, 4.619, 17.532], [5.737, 1.658, 17.584], [6.889, 0.155, 23.6], [4.917, 4.502, 17.823], [1.246, 6.838, 17.402], [2.938, 7.388, 24.962], [1.748, 0.258, 23.533], [2.755, 7.366, 22.325], [1.354, 6.865, 23.754], [5.859, 8.809, 23.333], [0.443, 1.902, 23.032], [0.113, 5.01, 23.004], [0.896, 8.834, 23.869], [0.737, 2.924, 20.672], [3.844, 2.705, 18.255], [5.784, 3.317, 16.521], [9.689, 10.043, 16.713], [0.74, 5.283, 20.803], [6.386, 8.509, 17.362], [7.945, 9.538, 14.649], [10.04, 1.303, 21.256], [5.229, 8.164, 14.807], [10.422, 0.921, 19.055], [1.11, 2.329, 17.052], [10.318, 0.449, 14.002], [0.201, 7.142, 21.923], [1.508, 4.292, 18.96], [10.229, 8.522, 19.869], [10.202, 6.219, 16.895], [9.026, 7.355, 17.354], [9.061, 0.166, 15.205], [3.46, 1.639, 15.629], [6.761, 5.432, 18.371], [3.192, 3.112, 12.485], [4.641, 7.637, 20.196], [3.004, 7.568, 18.534], [2.124, 6.64, 20.047], [5.163, 9.028, 16.232], [2.317, 2.848, 15.892], [0.484, 1.711, 12.514], [1.394, 2.938, 14.447], [5.991, 0.371, 21.692]]}, "structure_after_r2SCAN": {"cell_angstrom": [10.5, 10.5, 31.0], "elements": "O O O Si O O Si Si O O O O O O Si O O Si Si O O O Si O O Si Si Si Si O O O Si Si O O O O O O O O O Si O Si O O O O O O Si Si Si O Si O Si O Si O O Si O Si Si O O O O O O O Hf Hf O O O Hf O O O Hf O Hf Hf O O O O Hf O Hf O O Hf O Hf O Hf O O Hf O Hf O O O O O O Hf O O O O Hf Hf Hf O O O O O Hf O Hf O O O Hf Hf Hf O O Hf O Hf O O O O O O O O Sc O O Sc O O O O O O O Tc O Tc O O O O Sc O Tc Tc Sc O O", "tags": "0101010001001100011110011111000000101000011100110011001110000000111100112121111221111222211111112111122221221222211122112221111212112112212211211111111111111111111111111111", "positions_angstrom": [[1.491, 1.993, 8.949], [2.282, 4.166, 10.314], [9.067, 2.102, 5.443], [4.613, 9.41, 11.834], [9.126, 8.83, 7.601], [2.482, 5.829, 12.361], [10.117, 4.784, 8.325], [3.852, 3.66, 6.612], [1.049, 8.034, 7.668], [4.685, 8.874, 10.302], [8.272, 7.332, 5.601], [5.706, 0.946, 8.17], [7.278, 2.17, 9.872], [0.372, 10.102, 9.172], [5.2, 6.271, 7.227], [8.322, 10.027, 5.406], [3.523, 3.583, 8.172], [0.715, 0.958, 9.974], [2.194, 4.292, 11.91], [0.557, 3.919, 12.221], [8.776, 8.801, 11.829], [2.605, 4.09, 5.7], [10.39, 8.672, 8.603], [1.583, 0.71, 11.356], [9.401, 6.108, 11.894], [7.37, 2.326, 11.48], [7.545, 9.848, 11.545], [9.664, 4.547, 11.477], [1.323, 4.971, 6.074], [8.034, 4.657, 5.797], [4.728, 7.453, 6.221], [4.507, 6.543, 8.674], [7.152, 0.854, 8.921], [3.943, 8.838, 6.517], [2.578, 7.407, 10.229], [4.949, 4.838, 6.522], [9.982, 4.619, 9.903], [9.481, 3.463, 7.621], [6.614, 1.457, 5.724], [8.233, 0.871, 7.702], [0.058, 4.29, 5.335], [7.346, 10.078, 9.929], [3.893, 2.102, 10.21], [3.838, 7.894, 9.326], [1.112, 4.947, 7.703], [1.286, 8.006, 6.055], [9.947, 1.638, 10.712], [5.838, 2.618, 12.002], [4.82, 10.1, 6.09], [6.773, 6.34, 7.488], [8.418, 3.552, 11.89], [10.036, 7.69, 9.839], [9.26, 3.594, 6.004], [5.319, 1.043, 6.58], [2.764, 2.922, 9.388], [3.464, 8.415, 12.502], [4.308, 2.068, 11.766], [9.29, 6.03, 7.686], [9.034, 8.709, 5.976], [0.013, 8.662, 5.327], [8.076, 6.075, 6.604], [2.578, 8.879, 5.666], [1.52, 6.485, 5.578], [8.101, 0.973, 6.079], [6.193, 9.261, 12.242], [2.348, 7.397, 11.842], [9.856, 7.63, 11.445], [0.819, 7.888, 12.138], [3.565, 8.89, 8.096], [4.25, 2.17, 6.184], [4.268, 0.479, 12.176], [7.82, 0.872, 12.156], [6.65, 4.753, 24.91], [5.39, -0.483, 15.889], [3.938, 4.99, 25.01], [1.089, 7.914, 20.944], [2.856, 3.696, 16.198], [4.961, -0.113, 19.218], [8.457, 2.192, 19.847], [4.055, 1.087, 25.05], [7.962, -0.362, 25.052], [0.599, 9.704, 21.621], [6.496, 2.861, 21.564], [8.783, 9.272, 18.736], [4.239, 5.864, 17.727], [6.72, 6.68, 24.224], [1.156, 2.946, 23.441], [5.017, 6.703, 25.443], [-0.264, 2.87, 25.03], [8.225, -0.495, 20.478], [4.086, 4.075, 19.885], [3.854, 9.742, 20.817], [7.474, 7.726, 19.569], [6.698, 0.764, 20.241], [8.128, 0.759, 22.655], [8.095, 1.154, 15.607], [9.313, 8.461, 24.845], [2.23, 3.876, 21.707], [2.624, 2.606, 19.974], [6.566, 5.673, 20.827], [7.242, 3.852, 19.988], [7.779, 7.438, 25.617], [8.065, 5.563, 23.079], [8.928, 4.49, 24.604], [5.445, 1.337, 23.617], [5.938, 6.579, 19.042], [2.469, 1.497, 23.968], [4.648, 4.777, 23.195], [3.372, 8.305, 16.789], [2.084, 4.403, 24.447], [2.733, -0.621, 25.209], [8.237, 8.394, 23.135], [6.14, 3.259, 23.462], [6.017, 2.358, 19.002], [3.141, 9.178, 22.723], [2.467, 8.652, 19.653], [10.012, 6.15, 25.09], [3.928, 8.317, 24.68], [3.654, 5.467, 21.339], [10.174, 2.275, 18.711], [4.386, 3.038, 25.524], [5.246, -0.602, 25.17], [7.773, 2.677, 24.508], [7.235, 0.091, 18.148], [8.989, 4.975, 20.226], [8.456, 6.732, 21.19], [2.963, 0.937, 20.971], [9.14, 1.182, 24.387], [10.024, 5.341, 15.139], [-0.04, -0.268, 24.997], [9.453, 3.995, 17.507], [5.443, 0.989, 17.513], [6.582, -0.503, 23.544], [4.677, 3.842, 17.801], [0.977, 6.146, 17.342], [2.631, 6.73, 24.906], [1.442, -0.399, 23.476], [2.449, 6.71, 22.269], [1.048, 6.208, 23.698], [5.553, 8.151, 23.277], [0.138, 1.245, 22.978], [-0.182, 4.362, 22.944], [0.59, 8.177, 23.813], [0.418, 2.308, 20.635], [3.535, 2.084, 18.204], [5.498, 2.655, 16.469], [9.53, 9.483, 16.621], [0.436, 4.645, 20.755], [6.144, 7.76, 17.227], [7.794, 9.159, 14.528], [9.743, 0.669, 21.21], [5.028, 7.523, 14.668], [10.153, 0.3, 18.982], [0.77, 1.766, 16.898], [10.13, 0.13, 13.975], [-0.104, 6.5, 21.852], [1.219, 3.62, 18.89], [9.944, 7.882, 19.791], [9.942, 5.543, 16.806], [8.783, 6.726, 17.163], [8.902, -0.26, 15.178], [3.242, 0.932, 15.784], [6.502, 4.784, 18.336], [3.238, 3.146, 12.497], [4.336, 7.012, 20.138], [2.732, 6.931, 18.493], [1.838, 5.984, 19.983], [4.954, 8.35, 16.113], [2.113, 2.181, 15.863], [0.284, 1.524, 12.525], [1.364, 2.282, 14.31], [5.693, -0.284, 21.622]]}, "run_times": ["melt and quench of 2 cells with the learned potential PET-MAD, 64 runs (172 atoms): 2,296 to 7,483 s each on 4 vCPUs (AMD EPYC, Intel Xeon).", "r²SCAN relaxation, 128 runs (172 atoms): 174 to 1,281 s each on 16 vCPUs (AMD EPYC, Intel Xeon).", "HSE06 single point, 4 runs (172 atoms): 741 to 2,002 s each on 16 vCPUs (AMD EPYC, Intel Xeon)."]}